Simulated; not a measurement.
{"series": "Ions by the loss of OEt from Ta(OEt)ₙ, in the gas", "what_changes": "the number of OEt ligands, n", "about": "These values are gathered from the members' own records, and the series may have further members that aren't given here. A pair of members is compared in the methods that have both. The methods disagree on it if two put it in opposite orders, each by more than any stated margin, and it's otherwise too close to tell if one is within that margin. Signs are counted likewise. A percentage is null where the mean size is within the margin. Agreement between methods doesn't show that they're right.", "quantities": [{"quantity": "the threshold at 0 K of dissociative attachment, with the electron on what is lost, in eV", "methods_and_checks": ["A threshold is the least energy that an electron has to bring for the parts at rest, with no barrier or resonance calculated, and a negative one means that the step gives out energy. Single points in PySCF, in a triple-zeta basis with diffuse functions (quadruple zeta for CCSD(T)), on ωB97X-D3(BJ) structures, with a shared spin–orbit shift and, unless the value is vertical, zero-point energy. A member may never have been made. Each ion has the lowest form that any start reached. Other isomers weren't searched for, and may lie lower. Thresholds of attachment aren't checked against measurements."], "members": [{"member": "e⁻ + Ta(OEt) → Ta + OEt⁻", "note": "The spin–orbit shift, which is only rough for a transition metal's ions, is 0.31 eV for this value. In the reference determinant of CCSD(T), Ta(OEt) is a mixture of spins (⟨S²⟩ is 2.18, against 2.00 for a pure triplet), which makes CCSD(T) and B2GP-PLYP-D3(BJ) less sure. Its own record has more doubts.", "ωB97M-V": 2.67, "PBE0-D3(BJ)": 2.8, "r²SCAN-D4": 2.79, "B2GP-PLYP-D3(BJ)": 2.77, "CCSD(T)": 2.8}, {"member": "e⁻ + Ta(OEt)2 → Ta(OEt) + OEt⁻", "note": "The methods disagree on the spin of Ta(OEt)2: the quartet is lower in PBE0-D3(BJ), by up to 0.06 eV. The relaxed Ta(OEt)2 is taken as the doublet in every method. In the reference determinant of CCSD(T), Ta(OEt) is a mixture of spins (⟨S²⟩ is 2.18, against 2.00 for a pure triplet), which makes CCSD(T) and B2GP-PLYP-D3(BJ) less sure.", "ωB97M-V": 3.84, "PBE0-D3(BJ)": 3.76, "r²SCAN-D4": 4.0, "B2GP-PLYP-D3(BJ)": 4.03, "CCSD(T)": 3.8}, {"member": "e⁻ + Ta(OEt)3 → Ta(OEt)2 + OEt⁻", "note": "The methods disagree on the spin of Ta(OEt)2: the quartet is lower in PBE0-D3(BJ), by up to 0.06 eV. The relaxed Ta(OEt)2 is taken as the doublet in every method.", "ωB97M-V": 3.17, "PBE0-D3(BJ)": 3.26, "r²SCAN-D4": 3.12, "B2GP-PLYP-D3(BJ)": 3.3}, {"member": "e⁻ + Ta(OEt)4 → Ta(OEt)3 + OEt⁻", "ωB97M-V": 2.17, "PBE0-D3(BJ)": 2.29, "r²SCAN-D4": 2.41, "B2GP-PLYP-D3(BJ)": 2.23}, {"member": "e⁻ + Ta(OEt)5 → Ta(OEt)4 + OEt⁻", "ωB97M-V": 2.89, "PBE0-D3(BJ)": 2.81, "r²SCAN-D4": 2.82, "B2GP-PLYP-D3(BJ)": 3.02}], "agreement": {"margin": 0.05, "all methods": {"on_each_member's_sign": {"agree": 5, "disagree": 0}, "on_each_pair's_order": {"agree": 9, "disagree": 0, "too_close_to_tell": 1}}, "PBE0-D3(BJ) against ωB97M-V": {"on_each_member's_sign": {"agree": 5, "disagree": 0}, "on_each_pair's_order": {"agree": 9, "disagree": 0, "too_close_to_tell": 1}, "mean_difference": 0.036, "mean_absolute_difference_as_percent_of_the_mean_size": 3.4, "mean_absolute_difference_in_changes_between_members_as_percent_of_their_mean_size": 16.1}, "r²SCAN-D4 against ωB97M-V": {"on_each_member's_sign": {"agree": 5, "disagree": 0}, "on_each_pair's_order": {"agree": 9, "disagree": 0, "too_close_to_tell": 1}, "mean_difference": 0.08, "mean_absolute_difference_as_percent_of_the_mean_size": 4.3, "mean_absolute_difference_in_changes_between_members_as_percent_of_their_mean_size": 21.6}, "B2GP-PLYP-D3(BJ) against ωB97M-V": {"on_each_member's_sign": {"agree": 5, "disagree": 0}, "on_each_pair's_order": {"agree": 10, "disagree": 0}, "mean_difference": 0.122, "mean_absolute_difference_as_percent_of_the_mean_size": 4.1, "mean_absolute_difference_in_changes_between_members_as_percent_of_their_mean_size": 7.6}, "CCSD(T) against ωB97M-V": {"on_each_member's_sign": {"agree": 2, "disagree": 0}, "on_each_pair's_order": {"agree": 1, "disagree": 0}, "mean_difference": 0.045, "mean_absolute_difference_as_percent_of_the_mean_size": 2.6, "mean_absolute_difference_in_changes_between_members_as_percent_of_their_mean_size": 14.5}}}, {"quantity": "the threshold at 0 K of dissociative ionisation, in eV", "methods_and_checks": ["A threshold is the least energy that an electron has to bring for the parts at rest, with no barrier or resonance calculated, and a negative one means that the step gives out energy. Single points in PySCF, in a triple-zeta basis with diffuse functions (quadruple zeta for CCSD(T)), on ωB97X-D3(BJ) structures, with a shared spin–orbit shift and, unless the value is vertical, zero-point energy. A member may never have been made. Each ion has the lowest form that any start reached. Other isomers weren't searched for, and may lie lower. The check that follows covers only the members that are marked as within it. On 16 measured thresholds of dissociative ionisation (of halomethanes, three hydrides and three carbonyls), ωB97M-V is off by a mean of 0.25 eV (2.1%), which passes the limit of 3% that was set beforehand, as do its trends."], "members": [{"member": "e⁻ + Ta(OEt) → Ta⁺ + OEt + 2 e⁻", "note": "In the reference determinant of CCSD(T), Ta(OEt) is a mixture of spins (⟨S²⟩ is 2.18, against 2.00 for a pure triplet), which makes CCSD(T) and B2GP-PLYP-D3(BJ) less sure. One determinant may give only part of the spin–orbit lowering of the free Ta⁺, so thresholds that produce it may be too high. Its own record has more doubts.", "ωB97M-V": 11.92, "PBE0-D3(BJ)": 11.65, "r²SCAN-D4": 11.54, "B2GP-PLYP-D3(BJ)": 11.99, "CCSD(T)": 12.09}, {"member": "e⁻ + Ta(OEt)2 → Ta(OEt)⁺ + OEt + 2 e⁻", "note": "The methods disagree on the spin of Ta(OEt)2: the quartet is lower in PBE0-D3(BJ), by up to 0.06 eV. The relaxed Ta(OEt)2 is taken as the doublet in every method. The doublet of Ta(OEt)⁺ lies too close to its quartet to be sure of its spin. Its own record has more doubts.", "ωB97M-V": 11.95, "PBE0-D3(BJ)": 11.46, "r²SCAN-D4": 11.61, "B2GP-PLYP-D3(BJ)": 11.99, "CCSD(T)": 12.01}, {"member": "e⁻ + Ta(OEt)3 → Ta(OEt)2⁺ + OEt + 2 e⁻", "note": "The triplet of Ta(OEt)2⁺ lies too close to its singlet to be sure of its spin. In ωB97M-V, Ta(OEt)2⁺ is a mixture of spins (⟨S²⟩ is 0.63, against 0.00 for a pure singlet), and no energy is corrected for that. Its own record has more doubts.", "ωB97M-V": 11.24, "PBE0-D3(BJ)": 11.02, "r²SCAN-D4": 10.95, "B2GP-PLYP-D3(BJ)": 11.36}, {"member": "e⁻ + Ta(OEt)4 → Ta(OEt)3⁺ + OEt + 2 e⁻", "note": "OEt keeps 1 imaginary mode, of up to 64i cm⁻¹, which pushing the atoms that way didn't remove.", "ωB97M-V": 9.35, "PBE0-D3(BJ)": 9.18, "r²SCAN-D4": 9.22, "B2GP-PLYP-D3(BJ)": 9.32}, {"member": "e⁻ + Ta(OEt)5 → Ta(OEt)4⁺ + OEt + 2 e⁻", "note": "OEt keeps 1 imaginary mode, of up to 64i cm⁻¹, which pushing the atoms that way didn't remove.", "ωB97M-V": 8.75, "PBE0-D3(BJ)": 8.51, "r²SCAN-D4": 8.6, "B2GP-PLYP-D3(BJ)": 8.73}], "agreement": {"margin": 0.05, "all methods": {"on_each_member's_sign": {"agree": 5, "disagree": 0}, "on_each_pair's_order": {"agree": 9, "disagree": 1}}, "PBE0-D3(BJ) against ωB97M-V": {"on_each_member's_sign": {"agree": 5, "disagree": 0}, "on_each_pair's_order": {"agree": 9, "disagree": 0, "too_close_to_tell": 1}, "mean_difference": -0.278, "mean_absolute_difference_as_percent_of_the_mean_size": 2.6, "mean_absolute_difference_in_changes_between_members_as_percent_of_their_mean_size": 7.7}, "r²SCAN-D4 against ωB97M-V": {"on_each_member's_sign": {"agree": 5, "disagree": 0}, "on_each_pair's_order": {"agree": 9, "disagree": 0, "too_close_to_tell": 1}, "mean_difference": -0.258, "mean_absolute_difference_as_percent_of_the_mean_size": 2.4, "mean_absolute_difference_in_changes_between_members_as_percent_of_their_mean_size": 7.7}, "B2GP-PLYP-D3(BJ) against ωB97M-V": {"on_each_member's_sign": {"agree": 5, "disagree": 0}, "on_each_pair's_order": {"agree": 9, "disagree": 0, "too_close_to_tell": 1}, "mean_difference": 0.036, "mean_absolute_difference_as_percent_of_the_mean_size": 0.5, "mean_absolute_difference_in_changes_between_members_as_percent_of_their_mean_size": 4.3}, "CCSD(T) against ωB97M-V": {"on_each_member's_sign": {"agree": 2, "disagree": 0}, "on_each_pair's_order": {"agree": 0, "disagree": 0, "too_close_to_tell": 1}, "mean_difference": 0.115, "mean_absolute_difference_as_percent_of_the_mean_size": 1.0, "mean_absolute_difference_in_changes_between_members_as_percent_of_their_mean_size": null}}}, {"quantity": "the threshold at 0 K of dissociative attachment, with the electron on what remains, in eV", "methods_and_checks": ["A threshold is the least energy that an electron has to bring for the parts at rest, with no barrier or resonance calculated, and a negative one means that the step gives out energy. Single points in PySCF, in a triple-zeta basis with diffuse functions (quadruple zeta for CCSD(T)), on ωB97X-D3(BJ) structures, with a shared spin–orbit shift and, unless the value is vertical, zero-point energy. A member may never have been made. Each ion has the lowest form that any start reached. Other isomers weren't searched for, and may lie lower. Thresholds of attachment aren't checked against measurements."], "members": [{"member": "e⁻ + Ta(OEt) → Ta⁻ + OEt", "note": "In the reference determinant of CCSD(T), Ta(OEt) is a mixture of spins (⟨S²⟩ is 2.18, against 2.00 for a pure triplet), which makes CCSD(T) and B2GP-PLYP-D3(BJ) less sure. One determinant may give only part of the spin–orbit lowering of the free Ta⁻, so thresholds that produce it may be too high. Its own record has more doubts.", "ωB97M-V": 4.43, "PBE0-D3(BJ)": 4.12, "r²SCAN-D4": 4.06, "B2GP-PLYP-D3(BJ)": 4.59, "CCSD(T)": 4.47}, {"member": "e⁻ + Ta(OEt)2 → Ta(OEt)⁻ + OEt", "note": "The methods disagree on the spin of Ta(OEt)2: the quartet is lower in PBE0-D3(BJ), by up to 0.06 eV. The relaxed Ta(OEt)2 is taken as the doublet in every method. OEt keeps 1 imaginary mode, of up to 64i cm⁻¹, which pushing the atoms that way didn't remove.", "ωB97M-V": 5.1, "PBE0-D3(BJ)": 4.81, "r²SCAN-D4": 4.97, "B2GP-PLYP-D3(BJ)": 5.39, "CCSD(T)": 5.14}, {"member": "e⁻ + Ta(OEt)3 → Ta(OEt)2⁻ + OEt", "note": "The methods disagree on the spin of Ta(OEt)2⁻: the singlet is lower in r²SCAN-D4, by up to 0.07 eV. The relaxed Ta(OEt)2⁻ is taken as the triplet in every method. In the reference determinant of B2GP-PLYP-D3(BJ), Ta(OEt)2⁻ is a mixture of spins (⟨S²⟩ is 2.17, against 2.00 for a pure triplet), which makes B2GP-PLYP-D3(BJ) less sure. Its own record has more doubts.", "ωB97M-V": 4.42, "PBE0-D3(BJ)": 4.31, "r²SCAN-D4": 4.42, "B2GP-PLYP-D3(BJ)": 4.7}, {"member": "e⁻ + Ta(OEt)4 → Ta(OEt)3⁻ + OEt", "note": "In the reference determinant of B2GP-PLYP-D3(BJ), Ta(OEt)3⁻ is a mixture of spins (⟨S²⟩ is 1.01, against 0.75 for a pure doublet), which makes B2GP-PLYP-D3(BJ) less sure. OEt keeps 1 imaginary mode, of up to 64i cm⁻¹, which pushing the atoms that way didn't remove.", "ωB97M-V": 4.14, "PBE0-D3(BJ)": 4.11, "r²SCAN-D4": 4.18, "B2GP-PLYP-D3(BJ)": 4.37}, {"member": "e⁻ + Ta(OEt)5 → Ta(OEt)4⁻ + OEt", "note": "OEt keeps 1 imaginary mode, of up to 64i cm⁻¹, which pushing the atoms that way didn't remove.", "ωB97M-V": 3.66, "PBE0-D3(BJ)": 3.7, "r²SCAN-D4": 3.74, "B2GP-PLYP-D3(BJ)": 3.92}], "agreement": {"margin": 0.05, "all methods": {"on_each_member's_sign": {"agree": 5, "disagree": 0}, "on_each_pair's_order": {"agree": 8, "disagree": 1, "too_close_to_tell": 1}}, "PBE0-D3(BJ) against ωB97M-V": {"on_each_member's_sign": {"agree": 5, "disagree": 0}, "on_each_pair's_order": {"agree": 8, "disagree": 0, "too_close_to_tell": 2}, "mean_difference": -0.14, "mean_absolute_difference_as_percent_of_the_mean_size": 3.6, "mean_absolute_difference_in_changes_between_members_as_percent_of_their_mean_size": 30.3}, "r²SCAN-D4 against ωB97M-V": {"on_each_member's_sign": {"agree": 5, "disagree": 0}, "on_each_pair's_order": {"agree": 8, "disagree": 1, "too_close_to_tell": 1}, "mean_difference": -0.076, "mean_absolute_difference_as_percent_of_the_mean_size": 2.9, "mean_absolute_difference_in_changes_between_members_as_percent_of_their_mean_size": 33.8}, "B2GP-PLYP-D3(BJ) against ωB97M-V": {"on_each_member's_sign": {"agree": 5, "disagree": 0}, "on_each_pair's_order": {"agree": 9, "disagree": 0, "too_close_to_tell": 1}, "mean_difference": 0.244, "mean_absolute_difference_as_percent_of_the_mean_size": 5.6, "mean_absolute_difference_in_changes_between_members_as_percent_of_their_mean_size": 9.8}, "CCSD(T) against ωB97M-V": {"on_each_member's_sign": {"agree": 2, "disagree": 0}, "on_each_pair's_order": {"agree": 1, "disagree": 0}, "mean_difference": 0.04, "mean_absolute_difference_as_percent_of_the_mean_size": 0.8, "mean_absolute_difference_in_changes_between_members_as_percent_of_their_mean_size": 0.0}}}]}